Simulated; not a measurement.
{"material": "amorphous Ge₃₈Se₆₂", "nominal_atomic_percent": {"Ge": 38.0, "Se": 62.0}, "how_its_cells_were_made": "A learned potential (a NEP) cooled 6 melts of about 100 atoms (starting temperature 1200 K) at 0.7 K/ps, under 0.3 GPa, and another, PET-MAD, annealed them. VASP, in r²SCAN+rVV10 without spin, then relaxed each glass's atoms and volume at 0 K. The melts were cooled under a load, which was chosen to bring six trial glasses near their measured densities. So fast a quench leaves more disorder than a real glass has, and the composition may really crystallise or unmix.", "cell": "Number 4 of 6. One cell's values scatter about the glass's.", "atoms_in_the_cell": {"Ge": 38, "Se": 62}, "structure": {"method": "A learned potential's quench, last relaxed in r²SCAN+rVV10 by our DFT code.", "cubic_cell_side_angstrom": 14.236, "positions_angstrom": {"Ge": [[10.15, 12.64, 9.49], [8.92, 5.12, 10.1], [0.04, 3.96, 13.66], [1.21, 13.2, 4.49], [6.12, 5.71, 1.37], [11.02, 10.05, 6.77], [12.23, 1.19, 14.21], [0.79, 0.34, 12.25], [3.62, 2.02, 5.21], [4.32, 9.33, 10.25], [3.61, 5.39, 13.5], [6.09, 0.42, 5.92], [11.5, 2.46, 6.01], [14.03, 4.31, 8.01], [13.62, 10.31, 13.6], [7.14, 10.92, 11.45], [3.22, 5.98, 9.29], [6.2, 12.04, 3.22], [10.84, 8.51, 9.66], [11.01, 8.14, 0.59], [8.3, 12.18, 5.78], [6.97, 2.98, 13.73], [5.59, 8.37, 4.06], [9.58, 13.11, 13.13], [3.61, 5.5, 3.75], [11.65, 8.63, 3.59], [4.46, 8.37, 6.99], [9.35, 2.79, 9.15], [14.22, 7.36, 1.37], [0.67, 10.45, 3.07], [12.55, 3.05, 2.64], [1.97, 11.75, 11.85], [1.69, 3.51, 10.78], [12.71, 13.22, 7.27], [8.68, 6.21, 13.02], [6.44, 14.13, 0.43], [7.13, 0.52, 10.95], [11.01, 5.86, 7.01]], "Se": [[12.81, 1.06, 11.87], [5.05, 7.32, 0.11], [7.0, 5.88, 11.44], [11.17, 13.4, 0.6], [0.73, 2.33, 8.97], [11.07, 3.13, 0.57], [11.78, 1.06, 7.89], [7.63, 12.18, 14.09], [13.77, 12.52, 2.93], [4.71, 13.18, 1.72], [0.48, 10.03, 11.39], [4.21, 1.0, 7.27], [4.84, 3.75, 0.99], [5.72, 9.84, 2.26], [1.57, 5.46, 0.91], [5.39, 0.77, 12.68], [6.36, 6.1, 3.75], [7.83, 1.53, 1.3], [12.12, 5.05, 9.1], [1.22, 6.28, 8.01], [2.03, 2.33, 12.87], [6.88, 2.36, 9.52], [3.3, 7.89, 4.83], [14.09, 1.41, 1.39], [8.34, 4.99, 0.85], [12.58, 8.69, 7.82], [1.88, 13.65, 10.37], [11.18, 1.38, 3.97], [1.38, 9.51, 0.96], [3.14, 7.47, 11.15], [8.27, 0.28, 6.69], [3.08, 9.84, 8.22], [5.71, 1.87, 4.1], [9.86, 8.8, 5.1], [0.8, 13.1, 6.82], [11.44, 10.16, 1.78], [9.39, 10.35, 8.46], [9.51, 3.72, 6.7], [6.82, 12.73, 9.82], [2.61, 11.26, 4.17], [12.88, 7.76, 13.37], [8.93, 8.46, 13.75], [10.04, 11.3, 11.65], [6.55, 9.26, 9.56], [5.13, 6.36, 7.96], [5.49, 12.32, 5.49], [6.54, 9.07, 6.1], [8.43, 12.63, 3.29], [1.88, 1.13, 3.81], [9.2, 6.92, 8.45], [3.91, 3.9, 10.12], [13.48, 3.85, 5.74], [0.47, 5.33, 11.54], [4.18, 10.86, 12.11], [10.54, 5.34, 11.93], [12.62, 12.2, 9.35], [9.26, 0.92, 11.98], [2.99, 4.25, 5.72], [13.84, 8.83, 4.52], [11.34, 12.12, 5.6], [11.09, 6.61, 2.43], [1.3, 12.9, 13.85]]}}, "density": {"method": "The volume that VASP's r²SCAN+rVV10 gave after the learned potential's quench.", "known_error": "It was about 4% under the measured density in 32 chalcogenide glasses and films.", "g_per_cm3": 4.41}, "thermal_conductivity": {"method": "Calculated by the harmonic theory of Allen and Feldman, in r²SCAN+rVV10 without spin, by our plane-wave PAW DFT code. That relaxed the cell's atoms again at its volume, to 0.003 eV/Å, and found its force constants by perturbation theory, at 300 eV and Γ. They were interpolated to 4×4×4 wavevectors, with the long-ranged forces of the Born charges. A mode's diffusivity sums its couplings to the others by the heat flux, and we gave that sum's delta function a Gaussian's standard deviation of 0.41 meV, which is four spacings of the lower half of the modes. The modes have Bose–Einstein statistics, and the structure is frozen at every temperature. Anharmonicity, the long free paths of sound waves, any electrons' heat and a film's interfaces are left out.", "known_error": "It usually reads low, and it failed its check on changes. For about 35 chalcogenide glasses and films at room temperature, it gave a median of about 0.75 of the measured value, and 0.6 to 1.15 for eight in ten. Most bulk selenides read about 0.7, as did Ge₂Sb₂Te₅, the best-measured film, while one laboratory's films and two Te-rich glasses mostly read high. It followed the changes among bulk Ge–Ga–Se glasses, but among like tellurides it did worse than assuming none. Other temperatures are unchecked, and many such glasses soften or crystallise below 600 K.", "at_300_k_w_per_m_k": 0.171, "along_x_y_and_z_at_300_k_w_per_m_k": [0.145, 0.195, 0.174], "by_temperature_w_per_m_k": {"100 K": 0.15, "150 K": 0.162, "200 K": 0.167, "250 K": 0.17, "300 K": 0.171, "400 K": 0.173, "500 K": 0.174, "600 K": 0.174}}, "dielectric_response": {"method": "Perturbation theory in r²SCAN+rVV10 by our DFT code, on one shifted k-point, with the ions' part from the harmonic modes at Γ. One soft mode can dominate that part in a cell.", "known_error": "These weren't checked against measurements, and defect levels in a quenched cell's gap can inflate them. In 99 chalcogenide cells the electronic constant was a median 6% above that of a method in VASP, and the static one 9%.", "electronic_dielectric_constant": 7.38, "static_dielectric_constant": 11.6, "mean_born_charges_e": {"Ge": 2.37, "Se": -1.45}}, "run_times": ["r²SCAN+rVV10 relaxation, perturbation theory with a field and Allen–Feldman sums in our DFT code (100 atoms): 1,164 s on 16 vCPUs (AMD EPYC)."]}